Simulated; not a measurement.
{"formula": "SrHfO3", "space_group": "Pnma", "property": "formation and cohesive energy", "units": {"formation energy": "eV per atom", "cohesive energy": "eV per atom"}, "notes": ["These energies are for 0 K, without zero-point motion, and without spin–orbit coupling unless their method names it.", "The starting structure is a calculated one from the Materials Project, with 20 atoms in the primitive cell.", "A method without structure_from relaxed the crystal itself. Its time sums all of its runs on this crystal, with any search of magnetic orders. A method with structure_from starts from that ground state, whose runs its time leaves out, and so does one with relaxed_again_from, which then relaxes the crystal by its own method. Runs on elements and free atoms, which many crystals share, are mostly left out too. Machines differ, so like runs' times can differ severalfold. K-points are counted before symmetry."], "notes_on_several_methods": [{"methods": ["r²SCAN in our DFT code", "r²SCAN in VASP 6.6.1", "r²SCAN+rVV10", "r²SCAN+rVV10, corrected for spin–orbit coupling", "r²SCAN, corrected for spin–orbit coupling"], "note": "In tests, the formation energies of hafnium's oxides and nitrides differed by up to 0.07 eV per atom between programs that used the same functional."}], "calculated": {"the local density approximation": [{"method": "LDA", "program": "our DFT code", "notes": ["Its PAW files were made for PBE, and in tests two programs' LDA formation energies typically differed by 0.01 eV per atom, and by 0.02 in oxides."], "values": {"formation energy": -3.711}, "vCPU_hours": 0.1, "longest_run": "Our DFT code, LDA single point (20 atoms, 150 k-points): 20 s on 4 vCPUs (AMD EPYC)"}], "GGAs": [{"method": "BLYP", "program": "our DFT code", "values": {"formation energy": -3.492}, "vCPU_hours": 0.15, "longest_run": "Our DFT code, BLYP relaxation (20 atoms, 36 k-points, 6 steps): 23 s on 4 vCPUs (AMD EPYC)"}, {"method": "PBE", "program": "VASP 6.6.1", "values": {"formation energy": -3.342}}, {"method": "PBE", "program": "our DFT code", "values": {"formation energy": -3.33}, "vCPU_hours": 0.12, "longest_run": "Our DFT code, PBE single point (20 atoms, 150 k-points): 21 s on 4 vCPUs (AMD EPYC)"}, {"method": "PBEsol", "program": "our DFT code", "values": {"formation energy": -3.424}, "vCPU_hours": 0.11, "longest_run": "Our DFT code, PBEsol single point (20 atoms, 150 k-points): 16 s on 4 vCPUs (AMD EPYC)"}, {"method": "PBEsol", "program": "VASP 6.6.1", "values": {"formation energy": -3.44}}, {"method": "revPBE", "program": "our DFT code", "values": {"formation energy": -3.166}, "vCPU_hours": 0.11, "longest_run": "Our DFT code, revPBE single point (20 atoms, 150 k-points): 17 s on 4 vCPUs (AMD EPYC)", "notes_on_the_results": {"notes": ["Its formation energy is from fcc Sr (space group Fm-3m, ferromagnetic in revPBE, unlike the real metal), hcp Hf (space group P6_3/mmc) and O₂ molecules."]}}, {"method": "RPBE", "program": "our DFT code", "values": {"formation energy": -3.149}, "vCPU_hours": 0.1, "longest_run": "Our DFT code, RPBE single point (20 atoms, 150 k-points): 17 s on 4 vCPUs (AMD EPYC)", "notes_on_the_results": {"notes": ["Its formation energy is from fcc Sr (space group Fm-3m, ferromagnetic in RPBE, unlike the real metal), hcp Hf (space group P6_3/mmc) and O₂ molecules."]}}], "GGAs with dispersion forces": [{"method": "BEEF-vdW", "program": "VASP 6.6.1", "values": {"formation energy": -3.404}}, {"method": "optB86b-vdW", "program": "VASP 6.6.1", "values": {"formation energy": -3.575}}, {"method": "optB88-vdW", "program": "VASP 6.6.1", "values": {"formation energy": -3.674}}, {"method": "PBE+D3", "program": "our DFT code", "values": {"formation energy": -3.426}, "vCPU_hours": 0.093, "longest_run": "Our DFT code, PBE+D3 single point (20 atoms, 150 k-points): 17 s on 4 vCPUs (AMD EPYC)"}, {"method": "rev-vdW-DF2", "program": "VASP 6.6.1", "values": {"formation energy": -3.559}}, {"method": "revPBE+D3", "program": "our DFT code", "values": {"formation energy": -3.352}, "vCPU_hours": 0.15, "longest_run": "Our DFT code, revPBE+D3 relaxation (20 atoms, 36 k-points, 5 steps): 20 s on 4 vCPUs (AMD EPYC)"}, {"method": "rVV10", "program": "VASP 6.6.1", "values": {"formation energy": -3.575}}, {"method": "vdW-DF-cx", "program": "VASP 6.6.1", "values": {"formation energy": -3.514}}, {"method": "vdW-DF2", "program": "VASP 6.6.1", "values": {"formation energy": -3.723}}, {"method": "vdW-DF3-opt2", "program": "VASP 6.6.1", "values": {"formation energy": -3.596}}], "meta-GGAs": [{"method": "LAK", "program": "VASP 6.6.1", "values": {"formation energy": -3.665}}, {"method": "MS2", "program": "VASP 6.6.1", "values": {"formation energy": -3.424}}, {"method": "revTPSS", "program": "VASP 6.6.1", "notes": ["In our tests this functional took one or more elements, which it isn't run on, to energies that seem too low by over 0.1 eV per atom. A compound could do the same."], "values": {"formation energy": -3.401}}, {"method": "r²SCAN", "program": "our DFT code", "values": {"formation energy": -3.652, "cohesive energy": 6.99}, "vCPU_hours": 0.2, "longest_run": "Our DFT code, r²SCAN relaxation (20 atoms, 36 k-points, 4 steps): 44 s on 4 vCPUs (Intel Xeon)"}, {"method": "r²SCAN", "program": "VASP 6.6.1", "values": {"formation energy": -3.677, "cohesive energy": 7.0}}, {"method": "r²SCAN", "program": "ABINIT 10.8.3", "notes": ["With this program's PAW files, the formation energies of some oxides, nitrides and fluorides lay 0.04 to 0.07 eV per atom from another program's in tests."], "values": {"formation energy": -3.693}}, {"method": "r²SCAN+D3", "program": "our DFT code", "values": {"formation energy": -3.701}, "vCPU_hours": 0.12, "longest_run": "Our DFT code, r²SCAN+D3 relaxation (20 atoms, 36 k-points, 5 steps): 23 s on 4 vCPUs (AMD EPYC)", "notes_on_the_results": {"notes": ["Its formation energy is from fcc Sr (space group Fm-3m, ferromagnetic in r²SCAN+D3, unlike the real metal; the moments lower it by about 8 meV per atom), hcp Hf (space group P6_3/mmc) and O₂ molecules."]}}, {"method": "r²SCAN+D4", "program": "our DFT code", "values": {"formation energy": -3.698}, "vCPU_hours": 0.14, "longest_run": "Our DFT code, r²SCAN+D4 single point (20 atoms, 150 k-points): 25 s on 4 vCPUs (AMD EPYC)", "notes_on_the_results": {"notes": ["Its formation energy is from fcc Sr (space group Fm-3m, ferromagnetic in r²SCAN+D4, unlike the real metal; the moments lower it by about 8 meV per atom), hcp Hf (space group P6_3/mmc) and O₂ molecules."]}}, {"method": "r²SCAN+rVV10", "program": "our DFT code", "values": {"formation energy": -3.715, "cohesive energy": 7.15}, "vCPU_hours": 0.17, "H100_GPU_hours": 0.0008, "longest_run": "Our DFT code, r²SCAN+rVV10 relaxation (20 atoms, 36 k-points, 5 steps): 70 s on 4 vCPUs (AMD EPYC 7R43)", "notes_on_the_results": {"notes": ["Its formation energy is from fcc Sr (space group Fm-3m, ferromagnetic in r²SCAN+rVV10, unlike the real metal; the moments lower it by about 8 meV per atom), hcp Hf (space group P6_3/mmc) and O₂ molecules."]}}, {"method": "SCAN", "program": "VASP 6.6.1", "values": {"formation energy": -3.64}, "notes_on_the_results": {"notes": ["Its formation energy is from fcc Sr (space group Fm-3m, ferromagnetic in SCAN, unlike the real metal), hcp Hf (space group P6_3/mmc) and O₂ molecules."]}}, {"method": "r²SCAN+rVV10, corrected for spin–orbit coupling", "program": "our DFT code", "structure_from": "r²SCAN+rVV10", "spin_orbit_shift_from": {"formation energy": "r²SCAN+rVV10+SOC in our DFT code"}, "values": {"formation energy": -3.713}, "H100_GPU_hours": 0.0019, "longest_run": "Our DFT code, r²SCAN+rVV10+SOC single point with band energies (20 atoms, 24 k-points, with a search for the band edges over many further k-points): 4 s on one H100 GPU", "notes_on_the_results": {"notes": ["Its formation energy is from fcc Sr (space group Fm-3m, ferromagnetic in r²SCAN+rVV10, unlike the real metal; the moments lower it by about 8 meV per atom), hcp Hf (space group P6_3/mmc) and O₂ molecules."]}}, {"method": "r²SCAN, corrected for spin–orbit coupling", "program": "our DFT code", "structure_from": "r²SCAN", "spin_orbit_shift_from": {"formation energy": "r²SCAN+SOC in our DFT code"}, "values": {"formation energy": -3.65}, "vCPU_hours": 0.15, "longest_run": "Our DFT code, r²SCAN+SOC single point with band energies (20 atoms, 24 k-points, bands at 12 k-points): 22 s on 16 vCPUs (AMD EPYC)"}], "hybrid functionals": [{"method": "B3LYP", "program": "our DFT code", "values": {"formation energy": -3.652}, "vCPU_hours": 0.6, "longest_run": "Our DFT code, B3LYP relaxation (20 atoms, 18 k-points, 5 steps): 54 s on 16 vCPUs (Intel Xeon)"}, {"method": "HSE06", "program": "our DFT code", "values": {"formation energy": -3.459}, "vCPU_hours": 0.45, "longest_run": "Our DFT code, r²SCAN relaxation (20 atoms, 36 k-points, 4 steps): 44 s on 4 vCPUs (Intel Xeon)", "notes_on_the_results": {"notes": ["Its formation energy is from fcc Sr (space group Fm-3m, ferromagnetic in the lowest state that our search found in HSE06, unlike the real metal; the moments lower it by about 5 meV per atom), hcp Hf (space group P6_3/mmc) and O₂ molecules."]}}, {"method": "HSE06", "program": "VASP 6.6.1", "values": {"formation energy": -3.467}}, {"method": "HSE06+D3", "program": "our DFT code", "values": {"formation energy": -3.569}, "vCPU_hours": 0.56, "H100_GPU_hours": 0.0008, "longest_run": "Our DFT code, r²SCAN+rVV10 relaxation (20 atoms, 36 k-points, 5 steps): 70 s on 4 vCPUs (AMD EPYC 7R43)", "notes_on_the_results": {"notes": ["Its formation energy is from fcc Sr (space group Fm-3m, ferromagnetic in the lowest state that our search found in HSE06+D3, unlike the real metal; the moments lower it by about 5 meV per atom), hcp Hf (space group P6_3/mmc) and O₂ molecules."]}}, {"method": "HSEsol", "program": "our DFT code", "values": {"formation energy": -3.556}, "vCPU_hours": 1.3, "longest_run": "Our DFT code, HSEsol relaxation (20 atoms, 18 k-points, 6 steps): 2.8 min on 16 vCPUs (AMD EPYC)", "notes_on_the_results": {"notes": ["Its formation energy is from fcc Sr (space group Fm-3m, ferromagnetic in the lowest state that our search found in HSEsol, unlike the real metal), hcp Hf (space group P6_3/mmc) and O₂ molecules."]}}, {"method": "PBE0", "program": "our DFT code", "values": {"formation energy": -3.48}, "vCPU_hours": 0.52, "longest_run": "Our DFT code, r²SCAN relaxation (20 atoms, 36 k-points, 4 steps): 44 s on 4 vCPUs (Intel Xeon)"}, {"method": "r²SCAN0", "program": "our DFT code", "values": {"formation energy": -3.693}, "vCPU_hours": 0.31, "H100_GPU_hours": 0.0017, "longest_run": "Our DFT code, r²SCAN relaxation (20 atoms, 36 k-points, 4 steps): 44 s on 4 vCPUs (Intel Xeon)", "notes_on_the_results": {"notes": ["Its formation energy is from fcc Sr (space group Fm-3m, ferromagnetic in the lowest state that our search found in r²SCAN0, unlike the real metal), hcp Hf (space group P6_3/mmc) and O₂ molecules."]}}, {"method": "r²SCANh", "program": "our DFT code", "values": {"formation energy": -3.669}, "vCPU_hours": 0.46, "longest_run": "Our DFT code, r²SCAN relaxation (20 atoms, 36 k-points, 4 steps): 44 s on 4 vCPUs (Intel Xeon)", "notes_on_the_results": {"notes": ["Its formation energy is from fcc Sr (space group Fm-3m, ferromagnetic in the lowest state that our search found in r²SCANh, unlike the real metal; the moments lower it by about 15 meV per atom), hcp Hf (space group P6_3/mmc) and O₂ molecules."]}}, {"method": "HSE06, corrected for spin–orbit coupling", "program": "our DFT code", "structure_from": "HSE06", "spin_orbit_shift_from": {"formation energy": "r²SCAN+SOC in our DFT code"}, "values": {"formation energy": -3.457}, "vCPU_hours": 0.71, "H100_GPU_hours": 0.00095, "longest_run": "Our DFT code, HSE06+SOC single point with band energies (20 atoms, 18 k-points, bands at 1 k-point): 74 s on 32 vCPUs (AMD EPYC)", "notes_on_the_results": {"notes": ["Its formation energy is from fcc Sr (space group Fm-3m, ferromagnetic in the lowest state that our search found in HSE06, unlike the real metal; the moments lower it by about 5 meV per atom), hcp Hf (space group P6_3/mmc) and O₂ molecules."]}}]}, "without_a_value": [{"methods": ["AM05 in VASP"], "why": "It ran, and gave no value of this that we count. Its report says: Elemental O couldn't be calculated in AM05, so there is no formation energy."}, {"methods": ["r²SCAN-L in VASP"], "why": "Our set-up doesn't run it."}, {"methods": ["OFR2 in VASP"], "why": "Our set-up doesn't run it."}], "notes_on_the_results": {"notes_on_several_methods": [{"methods": ["r²SCAN", "r²SCAN, corrected for spin–orbit coupling"], "note": "Its formation energy is from fcc Sr (space group Fm-3m, ferromagnetic in r²SCAN, unlike the real metal; the moments lower it by about 8 meV per atom), hcp Hf (space group P6_3/mmc) and O₂ molecules."}]}}